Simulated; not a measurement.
{"formula": "Pb2MnTeO6", "space_group": "Fm-3m", "property": "Bader charges", "method": {"name": "r²SCAN+U (U = 1.7 eV on Mn), with Bader's analysis of the density", "program": "our DFT code", "known_error": "In our tests on over 100 crystals, our DFT code's and VASP's mean charges of an element differed by 0.01 e in the median, and by about 0.3 e at most, in perchlorates, where our DFT code's match a calculation with all the electrons."}, "notes": ["A Bader charge is not an oxidation state: in a salt it's usually smaller, and in an alloy it also counts how the atoms share the space.", "Our own script averages the atoms' charges, and gives any maximum of the density on a bond between two like atoms of a non-metal or metalloid to those atoms.", "The values leave out spin–orbit coupling.", "The remaining notes are on the crystal's structure and ground state.", "In our tests on oxides, the gap in r²SCAN with a U missed measured ones by 0.5 eV on average, and was about as often too wide as too narrow.", "With spin–orbit coupling a gap in r²SCAN+U is usually too narrow, so it needn't be nearer the real one than the gap without.", "r²SCAN+U can choose the wrong magnetic order, or give one to a crystal that really has none."], "values": {"mean_charges_e": {"Pb": 1.45, "Mn": 1.62, "Te": 3.4, "O": -1.32}, "mean_basin_volumes_Å3": {"Pb": 20.0, "Mn": 8.9, "Te": 8.2, "O": 12.6}}, "structure": {"cell": {"a": 8.099}, "sites": [["Pb", "8c", 0.25, 0.25, 0.25], ["Mn", "4a", 0, 0, 0], ["Te", "4b", 0.5, 0.5, 0.5], ["O", "24e", 0.262, 0, 0]], "relaxed_in": "r²SCAN+U (U = 1.7 eV on Mn)", "starting_structure": "a calculated one from the Open Quantum Materials Database"}, "ground_state": {"method": "r²SCAN+U", "program": "our DFT code", "energy_above_hull_meV_per_atom": 27, "magnetic_order": "antiferromagnetic"}, "run_times": {"this_property": ["Our DFT code, r²SCAN+U single point with Bader charges (20 atoms, 150 k-points, spin-polarised): 29 s on 16 vCPUs (AMD EPYC)."]}}